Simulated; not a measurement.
{"formula": "FeBO3", "space_group": "R-3c", "property": "relaxed structure and ground state", "method": {"name": "r²SCAN+D3", "program": "dft", "in_general": "The crystal is relaxed with density functional theory in a plane-wave PAW code, using r²SCAN+D3, with spin. That is r²SCAN, a meta-GGA functional, with the D3(BJ) correction for dispersion forces. DFT starts from a learned potential's guess (PET-MAD or PET-OMat) where that lies near the starting structure, and from the starting structure too where the guess goes far. A few collinear magnetic orders are tried wherever a moment survives, and the relaxation keeps the starting symmetry unless such an order lowers it. All this is at 0 K, for perfectly ordered crystals, without zero-point energy, spin–orbit coupling or a Hubbard U. D3 adds an attraction between pairs of atoms, whose strength goes by their elements and their numbers of neighbours. It is used with Becke–Johnson damping and without its three-body term. D4 has one, but its pair terms differ too, since they depend on charges and have other fitted numbers. In the binding between layers, chains or molecules, that difference outweighed the triples in about half of 38 crystals that we compared. For some elements the pairs' strength can change abruptly with the number of neighbours, which put steps of up to 75 meV per atom in the energies of their measured crystals as we scaled the cells. Such steps turned up with Cr, Mn, Fe, Co, Ni, Ge, Mo, Tc, Ru, Pd, In, Sn, W, Re, Tl and Pb, though seldom with some of them."}, "notes": ["The dispersion term of r²SCAN+D3 can change abruptly with an atom's number of neighbours. As we scaled measured crystals' cells, this put steps of up to 43 meV per atom in the energies of some with Fe. We didn't check this crystal or its elements' references for such a step. One could make its cell and energy wrong."], "caution": "Some of these results are doubtful; see the notes after them.", "values": {"volume_Å3_per_atom": 9.14, "density_g_per_cm3": 4.17, "formation_energy_eV_per_atom": -2.144, "band_gap_eV": 1.76, "least_direct_gap_eV": 1.76, "magnetic_order": "antiferromagnetic", "net_spin_moment_μB_per_formula_unit": 0.0, "largest_atomic_spin_moment_μB": 3.96}, "structure": {"cell": {"a": 4.66, "c": 14.585}, "sites": [["Fe", "6b", 0, 0, 0], ["B", "6a", 0, 0, 0.25], ["O", "18e", 0.2955, 0, 0.25]], "relaxed_in": "r²SCAN+D3", "starting_structure": "a measured one from the Crystallography Open Database", "before_relaxation": {"space_group": "R-3c", "cell": {"a": 4.626, "c": 14.493}, "sites": [["Fe", "6b", 0, 0, 0], ["B", "6a", 0, 0, 0.25], ["O", "18e", 0.2981, 0, 0.25]]}}, "measured": ["Measured at an unlisted temperature: a = 4.626 Å and c = 14.493 Å (Diehl, Solid State Communications, 1975; COD 1511131). The relaxed volume is 2.1% larger. In the measured cell, the relaxed fractional coordinates put every atom within 0.02 Å of its measured place."], "notes_on_the_results": {"notes": ["Relaxed FeBO₃: space group R-3c, 10 atoms in the primitive cell, 9.14 Å³ per atom, 4.17 g/cm³", "Neighbours: Fe has 6 O at 2.05 Å [FeO₆ octahedron]. B has 3 O at 1.38 Å. O has 1 B at 1.38 Å and 2 Fe at 2.05 Å. The shortest Fe–Fe distance is 3.63 Å.", "Formation energy: −2.144 eV per atom, from ferromagnetic bcc Fe (space group Im-3m), α-rhombohedral B (space group R-3m) and O₂ molecules.", "D3's coefficients for Fe aren't steady in this crystal. As its lengths go from 85% to 102%, their change moves D3's energy by 29 meV per atom, by the program s-dftd3. In our tests of HSE06+D3, crystals in which it moved by over 8 meV per atom typically came out 2% larger in volume than in r²SCAN+rVV10, and others 3% smaller. So this cell and its energy may be false.", "Magnetism: antiferromagnetic, with no net moment. Spins are opposed in all of the Fe–Fe pairs at 3.63 Å and in none at 4.66 Å. The spins form alternating (001) layers, 2.4 Å apart. The moments within atomic spheres, whose radii are about 0.4 of each atom's shortest bond and so grow with it, are Fe ±3.96 μB.", "This is the lowest state found from seven collinear starts. On the structure relaxed from parallel spins, rougher runs with fewer k-points give the states these energies in meV per Fe, by the share of Fe–Fe pairs that are opposed: this order (all at 3.62 Å and none at 4.66 Å), −152; 2/3 at 3.62 Å and 2/3 at 4.66 Å, −101; half at 3.62 Å and 2/3 at 4.66 Å, −86; half at 3.62 Å and none at 4.66 Å, −81; parallel, 0. With each relaxed and with the full k-points, this state lies 152 meV per Fe below parallel spins. The list leaves out further states, from −64 up.", "Band gap (r²SCAN+D3): 1.76 eV, direct, at the zone-boundary point k = (0.5, 0, 0.5). Here k is in the reciprocal axes of the conventional cell."], "on_the_method": {"caveats": ["D3's coefficients for Fe aren't steady in this crystal. As its lengths go from 85% to 102%, their change moves D3's energy by 29 meV per atom, by the program s-dftd3. In our tests of HSE06+D3, crystals in which it moved by over 8 meV per atom typically came out 2% larger in volume than in r²SCAN+rVV10, and others 3% smaller. So this cell and its energy may be false.", "D3's coefficients change steeply with this crystal's size, which may have given it a false cell, energy, modulus or magnetic order."]}}, "run_times": {"this_calculation": ["r²SCAN+D3 single point, 9 runs: from 3 s (10 atoms, 162 k-points, light settings) to 22 s (10 atoms, 100 k-points, spin-polarised) on 4 vCPUs, summing to 90 s.", "r²SCAN+D3 single point, 3 runs (20 atoms, 100 k-points, spin-polarised, light settings): 6 to 7 s each on 16 vCPUs (AMD EPYC), summing to 19 s.", "r²SCAN+D3 relaxation (10 atoms, 200 k-points, spin-polarised, 6 steps): 6 s on 16 vCPUs (AMD EPYC).", "r²SCAN+D3 relaxation (10 atoms, 100 k-points, spin-polarised, 5 steps): 6 s on 4 vCPUs (Intel Xeon).", "r²SCAN+D3 single point with band energies, 2 runs (10 atoms, 448 k-points, spin-polarised): 6 s (bands at 86 k-points) and 9 s (bands at 139 k-points) on 16 vCPUs.", "s-dftd3, D3 dispersion energies at several volumes (10 atoms): 1 s on 4 vCPUs (Intel Xeon).", "Together these used 17 vCPU-minutes."]}}